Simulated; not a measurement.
{"formula": "Sr8AsP3Br4", "space_group": "R-3m", "property": "orbital make-up of the electronic states", "method": {"name": "r²SCAN+rVV10, with Löwdin's projections of the states", "program": "our DFT code", "known_error": "In our tests on 61 crystals, our DFT code and VASP agreed within 0.05 eV on a centre and 1 point on a share nine times in ten, but another choice of orbitals often changes a share by 10 to 60% of itself, and typically moves a centre by 0.1 eV, or by 0.3 for an early metal's d and 0.7 for a metal's p."}, "notes": ["Our DFT code projects the states on free atoms' orbitals, made orthogonal by Löwdin's method, and our own script averages over energy, so counts and shares are approximate.", "A shell's centre is the mean energy of the middle 80% of its filled states, over all its element's atoms, and its marks are the means around their 10% and 90% points. Its count includes its share of the bonds, so a formally empty shell has one too.", "Energies are from the valence-band top, and states are counted down to −17 eV. A shell may have gaps between its marks, so its centre is a mean and needn't be a level. Weight in a distant band can pull a mark far out, and the centre too.", "The shares of the highest filled and the lowest empty state are means over any states that are degenerate with them. Those within 0.3 eV can differ, since a flatter band nearby can outweigh that state.", "The rest of the states lies in shells that aren't named, such as most elements' outer s, or in no orbital, as between the atoms. Most metals' empty p shells aren't projected on, so their neighbours' counts and shares take in part of that weight.", "The empty d shell of Sr is projected on for the shares, and not for the counts.", "The d shell of Sr is wide enough to take in part of the neighbours' states, so its weight in the filled states can be too high.", "These states are calculated without spin–orbit coupling, which would split Br 4p.", "The remaining notes are on the crystal's structure and ground state.", "The gap in r²SCAN+rVV10 is typically 20 to 30% too narrow, by our tests."], "values": {"filled_shells": {"As 4s": {"electrons_per_atom": 1.8, "centre_eV": -8.69, "lower_mark_eV": -8.7, "upper_mark_eV": -8.5}, "As 4p": {"electrons_per_atom": 5.0, "centre_eV": -0.54, "lower_mark_eV": -1.2, "upper_mark_eV": -0.1}, "P 3p": {"electrons_per_atom": 5.0, "centre_eV": -0.62, "lower_mark_eV": -1.2, "upper_mark_eV": -0.2}, "Br 4p": {"electrons_per_atom": 5.7, "centre_eV": -4.47, "lower_mark_eV": -4.9, "upper_mark_eV": -4.1}}, "shares_within_0.3_eV_of_the_valence_band_top_percent": {"P 3p": 50, "Sr 4d": 26, "As 4p": 21, "Br 4p": 1, "the rest": 2}, "shares_within_0.3_eV_of_the_conduction_band_bottom_percent": {"Sr 4d": 94, "P 3p": 1, "Br 4p": 1, "the rest": 4}, "shares_of_the_highest_filled_state_percent": {"As 4p": 36, "P 3p": 35, "Sr 4d": 26, "Br 4p": 3, "the rest": 1}, "shares_of_the_lowest_empty_state_percent": {"Sr 4d": 96, "the rest": 4}}, "structure": {"cell": {"a": 8.934, "c": 21.962}, "sites": [["Sr", "6c", 0, 0, 0.2632], ["Sr", "18h", 0.165, 0.835, 0.5961], ["As", "3a", 0, 0, 0], ["P", "9e", 0.5, 0, 0], ["Br", "3b", 0, 0, 0.5], ["Br", "9d", 0.5, 0, 0.5]], "relaxed_in": "r²SCAN+rVV10", "starting_structure": "a calculated one from the Alexandria database"}, "ground_state": {"method": "r²SCAN+rVV10", "program": "our DFT code", "energy_above_hull_meV_per_atom": 1, "magnetic_order": "none"}, "run_times": {"this_property": ["Our DFT code, r²SCAN+rVV10 single point with density of states, 2 runs (16 atoms, 4×4×4 k-mesh, 8×8×8 k-mesh for the density of states): 48 s each on 16 vCPUs (Intel Xeon).", "Of these, the runs added for the analysis of the shells (methods run: r²SCAN+rVV10) used 13 vCPU-minutes.", "Of these, the runs added for the analysis of the band edges (methods run: r²SCAN+rVV10) used 13 vCPU-minutes.", "A calculation may also rest on runs that weren't added for it."]}}